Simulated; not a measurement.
{"formula": "Cu3Mg(OH)6Cl2", "space_group": "P-3m1", "property": "relaxed structure and ground state", "method": {"name": "optB86b-vdW", "program": "VASP 6.6.1", "in_general": "The crystal is relaxed with density functional theory in VASP, a plane-wave PAW code, using optB86b-vdW, a nonlocal van der Waals functional, with spin. DFT starts from a learned potential's guess (PET-MAD or PET-OMat) where that lies near the starting structure, and from the starting structure too where the guess goes far. A few collinear magnetic orders are tried wherever a moment survives, and the relaxation keeps the starting symmetry unless such an order lowers it. All this is at 0 K, for perfectly ordered crystals, without zero-point energy, spin–orbit coupling or a Hubbard U. VASP gives the energies, forces and stresses, and our own optimiser moves the atoms and the cell, with the stress corrected for the finite cutoff."}, "caution": "Some of these results are doubtful; see the notes after them.", "values": {"volume_Å3_per_atom": 10.74, "density_g_per_cm3": 3.33, "formation_energy_eV_per_atom": -1.123, "band_gap_eV": 0.36, "least_direct_gap_eV": 0.89, "magnetic_order": "ferromagnetic", "net_spin_moment_μB_per_formula_unit": 3.0, "largest_atomic_spin_moment_μB": 0.63}, "structure": {"cell": {"a": 6.242, "c": 5.729}, "sites": [["Cu", "3e", 0.5, 0, 0], ["Mg", "1a", 0, 0, 0], ["O", "6i", 0.1748, 0.8252, 0.1599], ["H", "6i", 0.2013, 0.7987, 0.325], ["Cl", "2d", "1/3", "2/3", 0.6217]], "relaxed_in": "optB86b-vdW", "starting_structure": "a measured one from the Crystallography Open Database", "before_relaxation": {"space_group": "P-3m1", "cell": {"a": 6.273, "c": 5.747}, "sites": [["Cu", "3e", 0.5, 0, 0], ["Mg", "1a", 0, 0, 0], ["O", "6i", 0.1759, 0.8241, 0.1558], ["H", "6i", 0.203, 0.797, 0.283], ["Cl", "2d", "1/3", "2/3", 0.6364]]}}, "measured": ["Measured at 293 K: a = 6.273 Å and c = 5.747 Å (Malcherek and Schlüter, Acta Crystallographica B, 2007; COD 2102738). The relaxed volume is 1.3% smaller. In the measured cell, the relaxed fractional coordinates put every atom but H within 0.09 Å of its measured place, and every H within 0.25 Å. A measured place of H is often rough, above all where it was found with X-rays, which hardly see H and put it too near the atom that it is bonded to."], "notes_on_the_results": {"notes": ["Relaxed Cu₃Mg(OH)₆Cl₂: space group P-3m1, 18 atoms in the primitive cell, 10.74 Å³ per atom, 3.33 g/cm³", "Neighbours: Cu has 4 O at 1.98 Å and 2 Cl at 2.82 Å [CuO₄Cl₂ octahedron, uneven bonds, angles 83 to 97°]. Mg has 6 O at 2.10 Å [MgO₆ octahedron, angles 78 to 102°]. O has 1 H at 0.99 Å, 2 Cu at 1.98 Å and 1 Mg at 2.10 Å. H has 1 O at 0.99 Å, and faces 1 Cl at 2.22 Å (O–H···Cl 157°). Cl has 3 H at 2.22 Å on other atoms and 3 Cu at 2.82 Å. The shortest Cu–Cu distance is 3.12 Å and Cu–Mg 3.12 Å.", "The strongest bonds, judged by their lengths, form layers, and the shortest contact between those is H–Cl at 2.22 Å. Between atoms other than H it is O–Cl at 3.15 Å.", "DFT ends in this structure both from the starting structure and from a learned potential's guess.", "Formation energy: −1.123 eV per atom, from fcc Cu (space group Fm-3m), hcp Mg (space group P6_3/mmc), O₂ molecules, H₂ molecules and Cl₂ molecules.", "Magnetism: undecided, since the lowest states are too close to rank with confidence. One has opposed spins and no net moment, and the results here are for another, which is ferromagnetic, with a net moment of 3.00 μB per formula unit (μ₀M = 0.181 T). The moments within atomic spheres, whose radii are about 0.4 of each atom's shortest bond and so grow with it, are Cu 0.63, O 0.08 μB.", "No state is clearly lower than this one, of those found from eight collinear starts. On the structure relaxed from parallel spins, rougher runs with fewer k-points give the states these energies in meV per Cu, by the share of Cu–Cu pairs that are opposed: 1/3 at 3.12 Å, 2/3 at 5.41 Å and none at 5.73 Å, −1.4; parallel, 0; none at 3.12 Å, none at 5.41 Å and all at 5.73 Å, +0.1; 2/3 at 3.12 Å, 1/3 at 5.41 Å and none at 5.73 Å, +0.2. With each relaxed and with the full k-points, the best other state lies 2.2 meV per Cu lower. That is within these runs' error, and here parallel spins are shown. The gap depends on the order: in optB86b-vdW and on the same k-points, the other state, with opposed spins and no net moment, has a gap that is 0.28 eV wider. In the rougher runs, an opposed order at +0.5 meV per Cu has a gap in optB86b-vdW that is 0.37 eV wider than parallel spins'. The list leaves out further states, from +0.5 up.", "Band gap (optB86b-vdW): 0.36 eV, from the top of the valence bands at Γ in the majority spin to the bottom of the conduction bands at M in the other. The least direct gap within one spin is 0.89 eV, at M."]}, "run_times": {"this_calculation": ["VASP, optB86b-vdW single point, 12 runs: from 31 s (18 atoms, 48 k-points, light settings) to 2.9 min (36 atoms, 24 k-points, spin-polarised, light settings) on 32 vCPUs, summing to 19 min.", "The learned potential PET-OMat, finite-difference Hessian to precondition DFT's relaxation, 7 runs: from 10 s (18 atoms) to 16 s (36 atoms) on 4 vCPUs (AMD EPYC), summing to 85 s.", "VASP, optB86b-vdW relaxation, 7 runs (spin-polarised): from 3.5 min (18 atoms, 4×4×4 k-mesh, 4 steps) to 37 min (36 atoms, 72 k-points, 5 steps) on 32 vCPUs, summing to 82 min.", "VASP, optB86b-vdW single point with band energies (18 atoms, 144 k-points, bands at 166 k-points, spin-polarised): 6.9 min on 32 vCPUs (Intel Xeon).", "Together these used 58 vCPU-hours."]}}